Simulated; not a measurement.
{"material": "A free film of hexagonal (P-3m1) La2O3 with (01-11) faces, 6 layers of cations thick, in a 2×1 cell, at its crystal's own lattice, with 3 × (O replaced by 2 F) on each face of the cell", "series": ["A free film of hexagonal (P-3m1) La2O3 with (01-11) faces, 6 layers of cations thick, in a 2×1 cell, at its crystal's own lattice, with both faces ended alike. What changes is the ending.", "A free film of hexagonal (P-3m1) La2O3 with (01-11) faces, 6 layers of cations thick, in a 2×1 cell, at its crystal's own lattice, with n × (O replaced by 2 F) on each face of the cell. What changes is the number n."], "method": "Plane-wave PAW DFT in VASP 6.6.1, with static nuclei and a 600 eV cutoff, on a neutral periodic film of La24O30F12 with 14 Å of vacuum and a dipole correction. It was cut from the crystal's r²SCAN+rVV10 structure (indexed on a cell of 3.927, 3.927 and 6.079 Å at 90.0°, 90.0° and 120.0°), with a face of 7.855 × 7.237 Å at 74.3°. Energies are on a 1×2 k-mesh that is shifted off Γ. Levels are on a 2×2 one with Γ, which can miss a band's edge, and so are HSE06's energies, as differences from r²SCAN+rVV10's. One-shot HSE06 is HSE06's energy and levels on r²SCAN+rVV10's orbitals, without self-consistency. There is no vibrational energy, substrate or electrode. The learned potential PET-MAD, with an electrostatic term of ours, relaxed 790 arrangements of a face on 1 cut of the crystal, with the inside held, and then 48 whole films. With its steps, r²SCAN+rVV10 relaxed 6 structures, and this is the lowest that keeps the phase. The others ended +0.26, +0.30, +0.52, +0.53 and +0.56 eV from it. No larger cell was searched, and no other phase unless the film fell into it. Its cations were cut only as they can be in the face's smallest cell. Every atom was free, with no symmetry. The other functionals' values are single points on that structure and on its crystal's. By our own marks, a film keeps its phase if at most a twentieth of its middle layers' bonds break, as few are new, and as vectors they lie within 0.35 Å of the crystal's on average. A bond that moves by over 1.2 Å counts as broken.", "known_errors": ["We have no measured energy for this sort of ending.", "The crystals' ionisation energies in HSE06, one-shot or self-consistent, against 9 from photoemission on oxides and GaN: 7% off on average (our mark is 10%), and 3 are too large in size; the changes between them are 71% off (mark 50%), and 24 of 27 go the right way. This missed our marks.", "A search with twice the effort, from another seed, found a lower form, by over 0.02 J/m², in 3 of 34 films with an ending or moved ions that keep their phase. The largest gain was 0.09 J/m², or 8% of their mean surface energy.", "The records give the forms so found, but a film with no such start may have missed as much.", "In PBEsol, Quantum ESPRESSO's energies for each area differ from VASP's by 1.1% on average, in 82 of our bare films.", "On average over the 28 of our bare La2O3 films that had both, one-shot HSE06 differs from self-consistent HSE06 by 0.1% in the energy for each area, +0.13 eV (+2.4%) in the ionisation energy and +0.15 eV (+3.5%) in the gap."], "thickness_at_the_crystal's_density_nm": 1.78, "r²SCAN+rVV10_phase": "Of the 96 bonds that its middle has as cut, it has broken 2, and it has made 0 new. As vectors they lie 0.10 Å from the crystal's. The coordination there is 6.0. So it keeps its phase.", "energies": {"about": "The film's energy over that of its crystal and the gases, for the area of its two faces, so it's their mean. The cell takes up 12 HF and gives off 6 H2O, as free molecules at 0 K.", "surface_energy_J_per_m2": {"r²SCAN+rVV10": -1.615, "r²SCAN": -1.742, "PBEsol": -1.494, "LDA": -1.6, "one-shot HSE06": -1.682}, "the_compound's_usual_phase": "hexagonal (P-3m1)", "the_film's_energy_over_that_phase's_crystal_and_the_gases_meV_per_cation": {"r²SCAN+rVV10": -459.6, "r²SCAN": -495.6, "PBEsol": -425.2, "LDA": -455.2, "one-shot HSE06": -478.5}, "coverage": "5.48 × (O replaced by 2 F) per nm²", "energy_of_the_change_from_the_bare_film_eV": {"for": "each (O replaced by 2 F)", "r²SCAN+rVV10": -2.9, "r²SCAN": -2.838, "PBEsol": -2.521, "LDA": -2.795, "one-shot HSE06": -2.681, "methods_agree_on_the_sign": "yes"}}, "r²SCAN+rVV10_stress": {"about": "The film's stress beyond its crystal's, as the mean of its two faces. It's positive where a face would shrink, and x is along the cell's first axis.", "surface_stress_N_per_m": {"xx": -0.44, "yy": 0.82, "xy": 0.04}}, "levels_eV": {"the_top's_vacuum_over_the_bottom's": {"r²SCAN+rVV10": 0.0, "r²SCAN": 0.0, "PBEsol": 0.0, "LDA": 0.0}, "about_the_edges": "Against the vacuum beside each face. The film's own edges are its last filled and first empty levels, wherever in the film they lie. The crystal's edges are those of the bulk, placed by the mean potential at the middle layers' cations, so they leave out surface states and confinement.", "the_film's_own_edges": {"r²SCAN+rVV10": {"top": {"ionisation_energy": 6.55, "electron_affinity": 2.28}, "bottom": {"ionisation_energy": 6.55, "electron_affinity": 2.27}, "gap": 4.28}, "one-shot HSE06": {"top": {"ionisation_energy": 7.26, "electron_affinity": 1.75}, "bottom": {"ionisation_energy": 7.26, "electron_affinity": 1.74}, "gap": 5.52}}, "the_crystal's_edges": {"r²SCAN+rVV10": {"top": {"ionisation_energy": 6.55, "electron_affinity": 2.29}, "bottom": {"ionisation_energy": 6.54, "electron_affinity": 2.29}, "gap": 4.25}, "one-shot HSE06": {"top": {"ionisation_energy": 7.26, "electron_affinity": 1.76}, "bottom": {"ionisation_energy": 7.26, "electron_affinity": 1.76}, "gap": 5.5}}, "change_in_the_crystal's_ionisation_energy_from_the_bare_film_as_the_faces'_mean": {"r²SCAN+rVV10": 1.28, "one-shot HSE06": 1.29, "methods_agree_on_the_sign": "yes"}}, "r²SCAN+rVV10_structure": {"about": "Coordinations are Hoppe's effective ones, with their weighted bond lengths. An anion's charge is Bader's, with its hydrogens'. A face's anions are those down to 1.2 Å under its outer layer of cations.", "space_group_within_0.05_A": "P-1", "its_cut_leaves_two_like_faces": true, "the_crystal": {"coordination": 6.0, "bond_A": 2.45, "bader_charge_e": 2.08, "anions": ["4 O on 4 cations at 2.38 Å, -1.36 e", "2 O on 6 cations at 2.71 Å, -1.43 e"]}, "layers_of_cations_from_the_top": {"coordination": [6.3, 6.4, 6.0, 6.0, 6.4, 6.3], "bond_A": [2.423, 2.47, 2.453, 2.453, 2.47, 2.423], "bader_charge_e": [2.19, 2.11, 2.08, 2.08, 2.11, 2.19]}, "spacings_between_them_A": [3.05, 3.022, 2.959, 3.022, 3.049], "their_changes_from_the_crystal's_percent": [2.8, 1.8, -0.3, 1.8, 2.7], "each_face's_anions_and_any_foreign_ones_inside": {"top": ["2 F on 2 cations at 2.37 Å, -0.80 e", "1 F on 3 cations at 2.53 Å, -0.82 e", "2 F on 5 cations at 2.71 Å, -0.83 e", "1 O on 3 cations at 2.30 Å, -1.34 e", "2 O on 4 cations at 2.38 Å, -1.35 e"], "bottom": ["2 F on 2 cations at 2.37 Å, -0.80 e", "1 F on 3 cations at 2.53 Å, -0.82 e", "2 F on 5 cations at 2.71 Å, -0.83 e", "1 O on 3 cations at 2.30 Å, -1.34 e", "2 O on 4 cations at 2.38 Å, -1.35 e"], "inside": ["2 F on 6 cations at 2.72 Å, -0.82 e"]}, "cell_A": [[7.855, 0.0, 0.0], [1.964, 6.965, 0.0], [0.0, 0.0, 32.2]], "fractional_positions": {"F": "0.3407 0.6058 0.7829; 0.8579 0.5808 0.7737; 0.9830 0.0629 0.7711; 0.5817 0.6182 0.7224; 0.1078 0.6117 0.7209; 0.9984 0.9964 0.6941; 0.7373 0.0576 0.3058; 0.6282 0.4423 0.2790; 0.1539 0.4358 0.2775; 0.7529 0.9911 0.2288; 0.8780 0.4731 0.2262; 0.3951 0.4484 0.2171", "O": "0.4939 0.0296 0.7599; 0.2107 0.2099 0.7077; 0.6819 0.2129 0.7067; 0.7842 0.8022 0.6709; 0.3102 0.8141 0.6692; 0.9073 0.3795 0.6447; 0.4000 0.3869 0.6361; 0.5110 0.9585 0.6101; 0.0097 0.9621 0.6087; 0.1015 0.5759 0.5756; 0.6099 0.5715 0.5739; 0.7124 0.1466 0.5457; 0.2134 0.1502 0.5457; 0.3197 0.7181 0.5178; 0.8202 0.7173 0.5170; 0.9155 0.3369 0.4829; 0.4159 0.3362 0.4821; 0.5223 0.9040 0.4543; 0.0231 0.9077 0.4543; 0.1259 0.4827 0.4261; 0.6340 0.4783 0.4243; 0.7260 0.0920 0.3913; 0.2247 0.0955 0.3899; 0.3358 0.6671 0.3637; 0.8285 0.6746 0.3553; 0.4255 0.2399 0.3307; 0.9515 0.2518 0.3291; 0.0538 0.8411 0.2932; 0.5252 0.8441 0.2922; 0.2420 0.0243 0.2401", "La": "0.7780 0.8863 0.7410; 0.2790 0.8869 0.7406; 0.4125 0.3471 0.7354; 0.9132 0.3463 0.7209; 0.0886 0.6643 0.6457; 0.5837 0.6434 0.6443; 0.7217 0.1119 0.6346; 0.2208 0.1215 0.6345; 0.3958 0.4084 0.5543; 0.8991 0.4068 0.5534; 0.5293 0.8808 0.5384; 0.0294 0.8802 0.5376; 0.7062 0.1740 0.4623; 0.2064 0.1734 0.4616; 0.8365 0.6474 0.4466; 0.3398 0.6459 0.4456; 0.5150 0.9326 0.3654; 0.0140 0.9423 0.3653; 0.1521 0.4107 0.3557; 0.6471 0.3899 0.3543; 0.8226 0.7077 0.2790; 0.3233 0.7069 0.2646; 0.4568 0.1670 0.2593; 0.9578 0.1678 0.2590"}}, "run_times": ["a crystal's r²SCAN+rVV10 relaxation in VASP, with steps from PET-MAD (5 atoms): 461 s on 8 vCPUs (AMD EPYC).", "a search of the faces with the learned potential PET-MAD, 5 runs (30 to 66 atoms): 106 to 489 s each on 16 vCPUs (AMD EPYC).", "a film's r²SCAN+rVV10 relaxation in VASP, with steps from PET-MAD, 12 runs (30 to 66 atoms): 1,335 to 6,999 s each on 16 vCPUs (AMD EPYC, Intel Xeon).", "relaxations with the learned potential PET-MAD (66 atoms): 84 s on 8 vCPUs (Intel Xeon).", "a film's single points in VASP, in r²SCAN+rVV10, r²SCAN, PBEsol and the LDA, with Bader's charges by critic2, 2 runs (30 to 66 atoms): 619 to 2,291 s each on 16 vCPUs (AMD EPYC, Intel Xeon).", "a film's one-shot HSE06 single point in VASP, after one in r²SCAN+rVV10 (66 atoms): 2,581 s on 32 vCPUs (AMD EPYC).", "a crystal's single points in VASP, in r²SCAN+rVV10, r²SCAN, PBEsol and the LDA, with Bader's charges by critic2, 3 runs (5 to 10 atoms): 144 to 205 s each on 8 vCPUs (AMD EPYC, Intel Xeon).", "a crystal's one-shot HSE06 single point in VASP, after one in r²SCAN+rVV10, 3 runs (5 to 10 atoms): 117 to 277 s each on 8 vCPUs (AMD EPYC).", "a film's one-shot HSE06 single point in VASP, after one in r²SCAN+rVV10 (30 atoms): 943 s on 16 vCPUs (AMD EPYC).", "a film's HSE06 single point in VASP, after one in r²SCAN+rVV10 (30 atoms): 4,496 s on 32 vCPUs (AMD EPYC).", "a crystal's HSE06 single point in VASP, after one in r²SCAN+rVV10 (5 atoms): 1,237 s on 16 vCPUs (AMD EPYC).", "a molecule's r²SCAN+rVV10 relaxation in VASP, and its single points in the other functionals, 2 runs (2 to 3 atoms): 457 to 496 s each on 16 vCPUs (AMD EPYC)."]}